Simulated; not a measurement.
{"formula": "HfPdSn", "space_group": "F-43m", "property": "relaxed structure and ground state", "method": {"name": "PBE+D3", "program": "dft", "in_general": "The crystal is relaxed with density functional theory in a plane-wave PAW code, using PBE+D3, with spin. That is PBE, a GGA functional, with the D3(BJ) correction for dispersion forces. DFT starts from a learned potential's guess (PET-MAD or PET-OMat) where that lies near the starting structure, and from the starting structure too where the guess goes far. A few collinear magnetic orders are tried wherever a moment survives, and the relaxation keeps the starting symmetry unless such an order lowers it. All this is at 0 K, for perfectly ordered crystals, without zero-point energy, spin–orbit coupling or a Hubbard U."}, "values": {"volume_Å3_per_atom": 20.86, "density_g_per_cm3": 10.71, "formation_energy_eV_per_atom": -0.698, "band_gap_eV": 0.4, "least_direct_gap_eV": 1.28, "magnetic_order": "none"}, "structure": {"cell": {"a": 6.302}, "sites": [["Hf", "4a", 0, 0, 0], ["Pd", "4c", 0.25, 0.25, 0.25], ["Sn", "4b", 0.5, 0.5, 0.5]], "relaxed_in": "PBE+D3", "starting_structure": "a measured one from the Crystallography Open Database", "before_relaxation": {"space_group": "F-43m", "cell": {"a": 6.299}, "sites": [["Hf", "4a", 0, 0, 0], ["Pd", "4c", 0.25, 0.25, 0.25], ["Sn", "4b", 0.5, 0.5, 0.5]]}}, "measured": ["Measured at an unlisted temperature: a = 6.299 Å (Marazza et al., Journal of the Less-Common Metals 39, 341, 1975; COD 1527754). The relaxed volume is 0.1% larger."], "notes_on_the_results": {"notes": ["Relaxed HfPdSn: space group F-43m, 3 atoms in the primitive cell, 20.86 Å³ per atom, 10.71 g/cm³", "Neighbours: Hf has 4 Pd at 2.73 Å and 6 Sn at 3.15 Å. Pd has 4 Sn at 2.73 Å and 4 Hf at 2.73 Å. Sn has 4 Pd at 2.73 Å and 6 Hf at 3.15 Å.", "Formation energy: −0.698 eV per atom, from hcp Hf (space group P6_3/mmc), fcc Pd (space group Fm-3m) and white Sn (space group I4_1/amd; PBE+D3 puts this form 49 meV per atom lower than grey Sn).", "Magnetism: no moments survive from a start with parallel spins.", "Band gap (PBE+D3): 0.40 eV, indirect, from Γ to X. The least direct gap is 1.28 eV, at X."]}, "run_times": {"this_calculation": ["PBE+D3 single point, 3 runs (3 atoms): from 3 s (5×5×5 k-mesh, spin-polarised) to 3 s (9×9×9 k-mesh) on 4 vCPUs (AMD EPYC), summing to 9 s.", "PBE+D3 relaxation (3 atoms, 7×7×7 k-mesh, 4 steps): 3 s on 4 vCPUs (AMD EPYC).", "PBE+D3 single point with band energies, 3 runs (3 atoms, 7×7×7 k-mesh): from 2 s (bands at 12 k-points) to 4 s (bands at 11 k-points) on 4 vCPUs (AMD EPYC), summing to 9 s.", "s-dftd3, D3 dispersion energies at several volumes (3 atoms): 1 s on 4 vCPUs (AMD EPYC).", "Together these used 88 vCPU-seconds."]}}